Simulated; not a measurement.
{"series": "CH3CH(CH3)CH2C(CH3)CH3*, on the clean faces of conductors", "what_changes": "the face", "about": "These values are gathered from the members' own records, and the series may have further members that aren't given here. A pair of members is compared in the methods that have both. The methods disagree on it if two put it in opposite orders, each by more than any stated margin, and it's otherwise too close to tell if one is within that margin. Signs are counted likewise. A percentage is null where the mean size is within the margin. Agreement between methods doesn't show that they're right.", "quantities": [{"quantity": "the energy of 7 CH4(g) → CH3CH(CH3)CH2C(CH3)CH3* + 6.5 H2(g), in eV", "methods_and_checks": ["Plane-wave PAW DFT. rev-vdW-DF2 made the structures and vibrations, from starts that learned potentials proposed, and r²SCAN+rVV10, optB88-vdW and RPBE are single points on those structures. optB88-vdW is close kin to rev-vdW-DF2, so their agreement shows little, and RPBE has no dispersion, so it binds large fragments too weakly. A star marks what is adsorbed. Each fragment is alone in its cell on a clean face, where a film that grows is crowded and rough. Energies are electronic, with no zero-point energy unless they say so. Against 9 binding energies of H, O and small molecules on Ru, Rh and Ir, derived from measurements, the mean absolute error was 0.33 eV (29% of the mean size) in rev-vdW-DF2, 0.49 (43%) in r²SCAN+rVV10, 0.33 (29%) in optB88-vdW and 0.29 (25%) in RPBE. In rev-vdW-DF2, all of them were too strong. RPBE's error is mostly that of NH₃ and two alkanes, which it binds too weakly or not at all. In rev-vdW-DF2, 7 differences between them of over 0.2 eV (0.61 on average) were 25% off, and 100% had the right sign. So rev-vdW-DF2 missed our pass mark (0.2 eV and 25%, with differences under 50% off and 85% right in sign). Trends between faces are barely tested. No measured case had a halogen, a precursor or a large ligand, or was on Mo or a compound."], "members": [{"member": "Ru(0001)", "rev-vdW-DF2": 3.67, "r²SCAN+rVV10": 3.93, "optB88-vdW": 3.63, "RPBE": 6.52}, {"member": "Ru(10-11)", "rev-vdW-DF2": 3.55, "r²SCAN+rVV10": 3.86, "optB88-vdW": 3.48, "RPBE": 6.24}, {"member": "Ru(10-15)", "rev-vdW-DF2": 3.13, "r²SCAN+rVV10": 3.31, "optB88-vdW": 3.16, "RPBE": 5.82}], "agreement": {"margin": 0.05, "all methods but RPBE": {"on_each_member's_sign": {"agree": 3, "disagree": 0}, "on_each_pair's_order": {"agree": 3, "disagree": 0}}, "all methods": {"on_each_member's_sign": {"agree": 3, "disagree": 0}, "on_each_pair's_order": {"agree": 3, "disagree": 0}}, "r²SCAN+rVV10 against rev-vdW-DF2": {"on_each_member's_sign": {"agree": 3, "disagree": 0}, "on_each_pair's_order": {"agree": 3, "disagree": 0}, "mean_difference": 0.25, "mean_absolute_difference_as_percent_of_the_mean_size": 7.2, "mean_absolute_difference_in_changes_between_members_as_percent_of_their_mean_size": 24.1}, "optB88-vdW against rev-vdW-DF2": {"on_each_member's_sign": {"agree": 3, "disagree": 0}, "on_each_pair's_order": {"agree": 3, "disagree": 0}, "mean_difference": -0.0267, "mean_absolute_difference_as_percent_of_the_mean_size": 1.4, "mean_absolute_difference_in_changes_between_members_as_percent_of_their_mean_size": 18.5}, "RPBE against rev-vdW-DF2": {"on_each_member's_sign": {"agree": 3, "disagree": 0}, "on_each_pair's_order": {"agree": 3, "disagree": 0}, "mean_difference": 2.74, "mean_absolute_difference_as_percent_of_the_mean_size": 79.5, "mean_absolute_difference_in_changes_between_members_as_percent_of_their_mean_size": 29.6}}}]}